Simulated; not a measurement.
{"defect": "a vacancy of N", "place": "in the electrode's outer plane at interface 1", "stack": "amorphous Ta₂O₅ between TiN(001) electrodes", "series": ["The electrode's outermost N site at interface 1, in a stack of amorphous Ta₂O₅ between TiN(001) electrodes, by what takes it", "A vacancy of N, in a stack of amorphous Ta₂O₅ between TiN(001) electrodes, by its depth"], "model": "The clean cell has 270 atoms and an area of 116 Å², with sides of 10.8 and 10.8 Å. It repeats the electrode and the oxide with no vacuum, so it's a shorted capacitor with two interfaces, whose outer planes of metal are 18.3 Å apart. The electrode is 5 atomic planes of rock-salt TiN(001). It has r²SCAN's lattice. The oxide has its exact formula, with no further oxygen for the electrode. So thin a glass lies partly in layers along the electrodes. The learned potential PET-MAD melted the oxide and cooled it over 19 ps to its bulk's density, with springs that kept the electrode whole and the layers from mixing. r²SCAN took the lowest of 3 such stacks, tried 28 local disturbances on it (none of the last round lowered it by over 0.06 eV), and relaxed its atoms and period. It is one model, and a real interface has many structures. A barrier comes from a straight line through the oxide's inner potentials, extended towards the metal, though in a glass they can bend. ", "method": "Plane-wave PAW DFT, with waves that fade out about a cutoff of 510 eV and end at 561, a shifted 2×2×1 k-mesh and 0.2 eV of Gaussian smearing, extrapolated to none. The meta-GGA r²SCAN relaxed all the atoms. The screened hybrid HSE06, the meta-GGA LAK and the GGA PBEsol are single points on its structures. Each functional's last run had a search for lower electronic states, and a free spin unless a note says otherwise. A hybrid gives the oxide the widest gap of these, and is the least suited to the metal. The learned potential PET-MAD relaxed 16 starts at this site. r²SCAN relaxed 1 of the resulting forms. Before r²SCAN's lowest form was chosen, another learned potential relaxed 64 distortions of the best so far, and r²SCAN relaxed 1 of the new forms that it gave. The lattice is the clean stack's. Every formation energy includes r²SCAN's step to a 4×4×1 mesh, which is −0.03 eV. The oxide's band edges are its bulk's in the same functional, lined up by the potential at its inner atoms. A glass's lie in the tails of its bands. The cell is neutral, so any charge on the defect comes from the electrodes, whose Fermi level sets it. Every value is for this cell's 8.6 × 10¹³ defects per cm², with no correction to a lone defect. Inside the oxide that density favours smaller charges, lowers a positive defect's levels and raises a negative one's. No value has vibrations or temperature.", "known_errors": "Against 10 measured barriers for electrons, in stacks with stoichiometric interfaces, HSE06 was 1.34 eV off on average (42% of their size), mostly too low. That failed our check, as it did no better between like cases than predicting no change. Against 8 measured barriers for electrons, in stacks with oxidised interfaces, HSE06 was 0.80 eV off on average (25% of their size), mostly too low. That failed our check, as it did no better between like cases than predicting no change. A defect's shift of the barrier had the measured sign in 9 of 9 cases in HSE06, as a median over sites, though 7 of those medians were under 0.1 eV. No formation energy or size of a shift was checked. Where this model's barriers differ from a real gate's, a defect inside the oxide can take another charge there, and its energy differs by about its charge times that. In r²SCAN, doubling the cell's area (at one k-point) lowered the formation energies of charged defects inside the oxide by 0.07 to 0.21 eV in HfO₂ (four cases, averaging 3.5% of their mean size) and by 0.4 to 0.5 eV in SiO₂ (three, 23%). It moved two in amorphous Al₂O₃ by −0.1 and +0.7 eV, the second of which had rebuilt the small cell's glass, and two at an interface by up to 0.06 eV. A harder search, from other random starts, agreed within 0.02 eV in 22 of 23 sampled cases, and lowered one O vacancy in a glass by 1.4 eV (23%). Both used only PET-MAD. Further starts from another learned potential lowered 5 of 50 cases by over 0.1 eV, by a median of 0.4 eV (19%) and up to 4.8, and the method says whether this case had those. No search annealed, so a lower form can still be missed, above all in a glass.", "notes": ["In HSE06, LAK, r²SCAN and PBEsol the oxide's inner atoms hold a little charge at the Fermi level, in the tails of the electrode's states or in states of their own."], "conventions": "A formation energy exchanges atoms with N₂ molecules. Edges and peaks count from the Fermi level, and the near atoms' places from the defect, with z rising through the oxide from interface 1 to 2. The barrier runs from the Fermi level to the oxide's conduction edge. The bands' shift fades towards a far electrode because the two are shorted. The barrier's shift follows that of the bands back to the nearer interface, and a positive one raises the electrode's effective work function.", "the_site_in_the_clean_stack_in_r²SCAN": [{"atom": "N122", "bonds_angstrom": ["Ta 2.06", "Ti 2.08", "Ti 2.18", "Ti 2.19", "Ti 2.21", "Ti 2.23"], "bader_charge": -1.83}], "formation_energy_eV": {"HSE06": 3.16, "LAK": 3.34, "r²SCAN": 3.49, "PBEsol": 3.27}, "electron_barrier_of_the_clean_interface_eV": {"HSE06": 0.53, "LAK": 0.4, "r²SCAN": 0.38, "PBEsol": 0.34}, "shift_of_that_barrier_eV": {"HSE06": -0.01, "LAK": 0.0, "r²SCAN": -0.01, "PBEsol": -0.01}, "agreement_of_the_functionals": {"formation_energy": "the same sign in all, with a spread of 0.33 eV, or 10% of its mean size", "shift_of_the_barrier": "within 0.02 eV of zero in all, with a spread of 0.01 eV"}, "relaxed_structure": {"r²SCAN": {"bonds_angstrom": {"Ta165": {"O241": 1.93, "O214": 1.94, "O227": 1.98, "O169": 2.0, "O181": 2.12}, "Ti102": {"N70": 2.05, "N99": 2.1, "N91": 2.1, "N82": 2.13, "N92": 2.14}, "Ti125": {"N113": 2.0, "N114": 2.08, "N91": 2.1, "N121": 2.16, "O214": 2.28}, "Ti126": {"N115": 1.99, "N92": 2.01, "O169": 2.03, "N114": 2.09, "N106": 2.15}, "Ti129": {"O227": 1.99, "N121": 2.02, "N127": 2.04, "N99": 2.09, "N111": 2.22}, "Ti116": {"N112": 1.99, "N106": 2.01, "O181": 2.02, "N82": 2.05, "N111": 2.22}}, "distances_across_the_vacancy_angstrom": {"Ta165–Ti125": {"now": 2.87, "clean": 2.93}, "Ti102–Ti126": {"now": 3.06, "clean": 2.95}, "Ti102–Ti125": {"now": 3.12, "clean": 2.99}, "Ti102–Ti129": {"now": 3.11, "clean": 3.0}, "Ti102–Ti116": {"now": 3.1, "clean": 3.0}, "Ti126–Ti116": {"now": 3.12, "clean": 3.03}}, "largest_move_of_a_host_atom_angstrom": {"within 5 Å": 0.11, "beyond": 0.03}, "near_atoms_angstrom": {"Ta165": [0.15, 0.08, 2.02], "Ti102": [-0.02, -0.05, -2.18], "Ti125": [2.16, 0.44, 0.01], "Ti126": [-0.47, 2.19, -0.14], "Ti129": [0.54, -2.18, 0.02], "Ti116": [-2.26, -0.36, -0.07], "O227": [0.24, -1.89, 1.96], "O169": [-0.69, 1.89, 1.85], "O181": [-1.9, -0.45, 1.92], "N114": [1.61, 2.45, -0.14], "N91": [2.04, 0.38, -2.09], "N99": [0.39, -2.11, -2.07], "N92": [-0.45, 2.04, -2.15], "N111": [-1.66, -2.5, 0.04], "N82": [-2.11, -0.44, -2.11], "N121": [2.5, -1.69, 0.01], "N106": [-2.54, 1.63, -0.09], "O214": [1.82, 1.05, 2.18], "O241": [-0.05, -0.17, 3.92], "N113": [4.13, 0.8, 0.0], "N115": [-0.88, 4.13, -0.01], "N70": [-0.03, -0.04, -4.22], "N112": [-4.19, -0.85, -0.06], "N127": [0.83, -4.21, 0.02]}}}, "other_minima_without_the_electronic_search": {"r²SCAN": [{"eV_higher": 0.33}]}, "electrons": {"HSE06": {"oxide_edges_nearest_the_defect_in_the_clean_stack_eV": {"valence": -4.25, "conduction": 0.53}, "bader_charges": {"Ta165": 2.17, "Ti102": 1.68, "Ti125": 1.68, "Ti126": 1.74, "Ti129": 1.81, "Ti116": 1.79}, "their_changes_from_the_clean_stack": {"Ta165": -0.69, "Ti102": -0.17, "Ti125": -0.22, "Ti126": -0.21, "Ti129": -0.16, "Ti116": -0.18}, "spin_on_the_near_atoms_muB": 0.35, "shift_of_the_oxide's_bands_eV_by_distance_from_that_interface": {"4 Å": 0.0, "7 Å": 0.0, "9 Å": 0.0, "11 Å": 0.0, "14 Å": 0.0}}, "LAK": {"oxide_edges_nearest_the_defect_in_the_clean_stack_eV": {"valence": -3.52, "conduction": 0.4}, "bader_charges": {"Ta165": 2.07, "Ti102": 1.72, "Ti125": 1.72, "Ti126": 1.78, "Ti129": 1.83, "Ti116": 1.82}, "their_changes_from_the_clean_stack": {"Ta165": -0.84, "Ti102": -0.16, "Ti125": -0.2, "Ti126": -0.19, "Ti129": -0.15, "Ti116": -0.16}, "spin_on_the_near_atoms_muB": 0.45, "shift_of_the_oxide's_bands_eV_by_distance_from_that_interface": {"4 Å": 0.0, "7 Å": 0.0, "9 Å": 0.0, "11 Å": 0.0, "14 Å": 0.0}}, "r²SCAN": {"oxide_edges_nearest_the_defect_in_the_clean_stack_eV": {"valence": -3.34, "conduction": 0.38}, "bader_charges": {"Ta165": 2.1, "Ti102": 1.64, "Ti125": 1.65, "Ti126": 1.7, "Ti129": 1.76, "Ti116": 1.75}, "their_changes_from_the_clean_stack": {"Ta165": -0.71, "Ti102": -0.17, "Ti125": -0.21, "Ti126": -0.2, "Ti129": -0.15, "Ti116": -0.17}, "spin_on_the_near_atoms_muB": 0.0, "shift_of_the_oxide's_bands_eV_by_distance_from_that_interface": {"4 Å": -0.01, "7 Å": 0.0, "9 Å": 0.0, "11 Å": 0.0, "14 Å": 0.0}}, "PBEsol": {"oxide_edges_nearest_the_defect_in_the_clean_stack_eV": {"valence": -2.92, "conduction": 0.34}, "bader_charges": {"Ta165": 2.07, "Ti102": 1.54, "Ti125": 1.55, "Ti126": 1.61, "Ti129": 1.66, "Ti116": 1.65}, "their_changes_from_the_clean_stack": {"Ta165": -0.6, "Ti102": -0.17, "Ti125": -0.21, "Ti126": -0.19, "Ti129": -0.16, "Ti116": -0.17}, "spin_on_the_near_atoms_muB": 0.0, "shift_of_the_oxide's_bands_eV_by_distance_from_that_interface": {"4 Å": -0.02, "7 Å": -0.01, "9 Å": 0.0, "11 Å": 0.0, "14 Å": 0.0}}}, "run_times": ["search of the defect's forms with the learned potential PET-MAD (269 atoms): 204 s on 16 vCPUs (AMD EPYC).", "relaxation with r²SCAN, 3 runs (269 to 270 atoms): 133 to 620 s each on 16 vCPUs (AMD EPYC).", "single point with r²SCAN, 4 runs (269 to 270 atoms): 274 to 1,202 s each on 32 vCPUs (AMD EPYC).", "relaxations with a learned potential, and not DFT (269 atoms): 9 s on one shared H100.", "single point with HSE06 (270 atoms): 236 s on one H200.", "single point with HSE06 (269 atoms): 353 s on one H100.", "single point with LAK, 2 runs (269 to 270 atoms): 605 to 1,718 s each on 32 vCPUs (AMD EPYC).", "single point with PBEsol, 2 runs (269 to 270 atoms): 385 to 459 s each on 32 vCPUs (AMD EPYC)."]}